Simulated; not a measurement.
{"material": "Cd(0001) on SiO₂(001) (α-cristobalite structure)", "family": "metal films on oxides and halides", "design": {"metal": "Cd(0001)", "substrate": "cristobalite-SiO2(001)"}, "interface": "Cd(0001) on SiO₂(001) (α-cristobalite structure)", "metal_structure": "hcp", "model": "A clean film on a clean face, at 0 K. It is strained to a common cell with at least six of its atoms to a layer, and never to a smaller one or a multiple of that, even where the two lattices match, so it usually meets the face at many different sites. The work of adhesion is the work to part them, or twice the metal's surface energy if that is less. The contact angle follows from it by the Young–Dupré equation.", "method": "r²SCAN+rVV10 with PAW at 450 eV, in the DFT code. The learned potential PET-MAD searched for the face's reconstruction and the film's placing, and DFT relaxed the lowest that it found, with the ceramic's lower half held and the film's outer layers rigid. There is no dipole correction. The ceramic's surface energy is that of the lowest reconstruction that PET-MAD found in short searches of the face's smallest cell and of larger ones, by r²SCAN+rVV10, with its own PAW datasets and a smooth cutoff centred on 540 eV. It was relaxed on the slab's top, and the underside's share was taken off, so that the value is for a slab with it on both faces. A longer search might lower it. Each material's crystal, the ceramic's surface energy, the metal's and an insulator's band edges were calculated once beforehand, and aren't among this design's timed runs. The crystals and edges are from the DFT code, and a surface energy whose method isn't given above is from the DFT code.", "check_against_measurements": {"summary": "The work of adhesion was compared with published wetting, mostly read at second hand (Harding 1970, Ogino 1973, Li 1992, Gladkikh 2015, and others). Nearly all is of liquid drops, whose works were divided by 0.78, the median ratio of the liquids' measured tensions to the calculated surface energies. On 46 pairs, changes were 0.73 J/m² off, against 0.84 for predicting none, but changes of substrate alone were no better than predicting none, and Fe, Co and Ni on silica came out about 1 J/m² too low. So the least change is supported only for a change of metal. A single contact angle, fitted to all pairs, does better, at 0.60. Pairs that reacted in the laboratory were left out, though some are allowed here, such as Ti on MgO. The angle was not scored, and the height and the barrier are unchecked. Three pairs that were found later, on Y₂O₃ and BaTiO₃, were missed by 0.4 to 0.6 J/m², and leave those figures nearly as they are. Only 16 of the listed crystals were compared, so the rest are unchecked, as are films of Sb, Bi and compounds.", "properties": {"work of adhesion": {"bar": "missed, with an error in a change of 0.73 J/m² where at most 0.45 was allowed, and 73% of signs right where 80% were needed", "least_change_taken_as_resolved": "0.8 J/m²"}}, "failed": {"a work of adhesion's change between two substrates": "an error in a change of 0.68 J/m², against a bar of 0.45 and 0.60 for predicting no change"}}, "caution": "Some of these results are doubtful; see the notes after them.", "work_of_adhesion_J_per_m2": null, "work_to_part_J_per_m2": null, "work_to_part_before_sides_relax_J_per_m2": null, "work_to_part_by_PET_MAD_J_per_m2": null, "given_back_as_sides_relax_J_per_m2": null, "contact_angle_degrees": null, "metal_surface_energy_J_per_m2": 0.46, "ceramic_surface_energy_mean_of_both_faces_J_per_m2": 0.92, "first_layer_above_highest_ceramic_atom_angstrom": 1.63, "first_layer_to_nearest_ceramic_atom": {"Cd–O": {"least_angstrom": 2.15, "mean_angstrom": 3.28, "film_atoms": 10, "film_atoms_near_the_least": 3, "near_means_within_angstrom": 0.35}, "Cd–Si": {"least_angstrom": 2.57, "mean_angstrom": 3.66, "film_atoms": 10, "film_atoms_near_the_least": 2, "near_means_within_angstrom": 0.35}}, "in_the_top_angstrom_of_a_cell_of_the_bare_face": "2 O and 1 Si, for the reconstruction under the film", "area_angstrom2": 71.9, "film_principal_strains": [-0.0103, -0.0477], "angle_as_laid_between_film_shortest_in_plane_bond_and_face_shortest_repeat_degrees": 0.0, "k_mesh": [5, 2, 1], "electron_barrier_with_HSE06_edges_eV": 3.66, "ceramic_HSE06_gap_on_its_mesh_eV": 7.63, "barrier_range_over_the_middle_atoms_eV": 0.44, "barrier_definition": "The bulk's HSE06 conduction edge, lined up on the electrostatic potential at the slab's middle atoms, less the slab's r²SCAN+rVV10 Fermi level. The range is the span of those atoms' line-ups. That span is between single sites of a thin, relaxed slab, and isn't the mean's error. In 173 test designs the innermost atoms alone moved the mean by at most about 0.25 eV.", "bulk_HSE06_and_r2SCAN_edges_seconds_on_16_CPUs": 22, "crystals": ["SiO₂ is indexed in P41212, with a = 4.897 Å, c = 6.746 Å, as DFT relaxed it. It started from the Crystallography Open Database's entry 9009686, which PET-MAD relaxed first."], "structure_relaxed_by_PET_MAD": {"cell_angstrom": [[4.897, 0.0, 0.0], [0.0, 14.691, 0.0], [0.0, 0.0, 35.337]], "elements": ["O", "O", "O", "Si", "Si", "Si", "O", "O", "O", "O", "O", "O", "Si", "Si", "Si", "O", "O", "O", "O", "O", "O", "Si", "Si", "Si", "O", "O", "O", "O", "O", "O", "Si", "Si", "Si", "O", "O", "O", "O", "O", "O", "Si", "Si", "Si", "O", "O", "O", "O", "O", "O", "Si", "Si", "Si", "O", "O", "O", "O", "O", "O", "Si", "Si", "Si", "O", "O", "O", "O", "O", "O", "Si", "Si", "Si", "O", "O", "O", "Cd", "Cd", "Cd", "Cd", "Cd", "Cd", "Cd", "Cd", "Cd", "Cd", "Cd", "Cd", "Cd", "Cd", "Cd", "Cd", "Cd", "Cd", "Cd", "Cd", "Cd", "Cd", "Cd", "Cd", "Cd", "Cd", "Cd", "Cd", "Cd", "Cd", "Cd", "Cd", "Cd", "Cd", "Cd", "Cd", "Cd", "Cd", "Cd", "Cd"], "positions_angstrom": [[1.147, 1.602, 5.5], [1.147, 6.499, 5.5], [1.147, 11.396, 5.5], [1.541, 2.886, 6.191], [1.541, 7.783, 6.191], [1.541, 12.68, 6.191], [3.012, 3.51, 6.319], [3.012, 8.407, 6.319], [3.012, 13.304, 6.319], [0.602, 3.776, 7.143], [0.602, 8.673, 7.143], [0.602, 13.57, 7.143], [3.949, 3.969, 7.555], [3.949, 8.866, 7.555], [3.949, 13.763, 7.555], [3.718, 0.605, 7.981], [3.718, 5.502, 7.981], [3.718, 10.399, 7.981], [3.603, 3.058, 8.854], [3.603, 7.955, 8.854], [3.603, 12.852, 8.854], [3.369, 1.516, 9.265], [3.369, 6.412, 9.265], [3.369, 11.31, 9.265], [1.819, 1.313, 9.672], [1.819, 6.21, 9.672], [1.819, 11.106, 9.672], [4.269, 1.137, 10.552], [4.269, 6.034, 10.552], [4.269, 10.931, 10.552], [0.919, 0.921, 10.955], [0.919, 5.818, 10.955], [0.919, 10.715, 10.955], [1.147, 4.272, 11.356], [1.147, 9.169, 11.356], [1.147, 14.066, 11.356], [1.288, 1.833, 12.241], [1.31, 6.716, 12.238], [1.274, 11.62, 12.242], [1.482, 3.38, 12.669], [1.547, 8.263, 12.625], [1.474, 13.165, 12.665], [2.998, 3.624, 13.163], [3.1, 8.517, 12.977], [2.998, 13.385, 13.135], [0.554, 3.74, 13.938], [0.648, 8.623, 13.919], [0.548, 13.524, 13.938], [3.934, 3.944, 14.44], [3.991, 8.878, 14.273], [3.917, 13.709, 14.42], [3.695, 0.543, 14.894], [3.741, 5.459, 14.947], [3.79, 10.418, 14.705], [3.626, 2.996, 15.71], [3.535, 7.987, 15.528], [3.585, 12.777, 15.7], [3.374, 1.473, 16.168], [3.378, 6.498, 16.118], [3.396, 11.218, 16.056], [1.827, 1.33, 16.621], [1.866, 6.268, 16.616], [1.865, 10.914, 16.475], [4.285, 1.084, 17.452], [4.334, 6.405, 17.425], [4.311, 10.759, 17.318], [0.934, 0.799, 17.87], [0.917, 7.014, 17.699], [0.925, 10.233, 17.61], [1.369, 6.723, 19.21], [0.959, 8.62, 17.435], [1.248, 14.034, 18.393], [3.88, 15.424, 21.241], [6.37, 13.847, 20.52], [3.843, 18.301, 21.306], [6.343, 16.93, 20.049], [3.879, 21.251, 21.648], [6.303, 19.717, 20.582], [3.947, 24.273, 21.439], [6.388, 22.874, 20.852], [3.923, 27.12, 21.229], [6.552, 25.663, 19.978], [3.815, 16.78, 24.29], [6.268, 15.388, 23.25], [3.825, 19.729, 24.393], [6.27, 18.277, 23.695], [3.818, 22.746, 24.436], [6.285, 21.228, 23.663], [3.79, 25.714, 24.308], [6.266, 24.213, 23.668], [3.784, 13.918, 24.315], [6.245, 27.144, 23.439], [3.053, 15.372, 27.051], [5.502, 13.903, 27.051], [3.053, 18.311, 27.051], [5.502, 16.842, 27.051], [3.053, 21.249, 27.051], [5.502, 19.78, 27.051], [3.053, 24.187, 27.051], [5.502, 22.718, 27.051], [3.053, 27.125, 27.051], [5.502, 25.656, 27.051], [3.869, 16.842, 29.837], [6.318, 15.372, 29.837], [3.869, 19.78, 29.837], [6.318, 18.311, 29.837], [3.869, 22.718, 29.837], [6.318, 21.249, 29.837], [3.869, 25.656, 29.837], [6.318, 24.187, 29.837], [3.869, 13.903, 29.837], [6.318, 27.125, 29.837]]}, "structure_relaxed_by_DFT": {"cell_angstrom": [[4.897, 0.0, 0.0], [0.0, 14.691, 0.0], [0.0, 0.0, 35.337]], "elements": ["O", "O", "O", "Si", "Si", "Si", "O", "O", "O", "O", "O", "O", "Si", "Si", "Si", "O", "O", "O", "O", "O", "O", "Si", "Si", "Si", "O", "O", "O", "O", "O", "O", "Si", "Si", "Si", "O", "O", "O", "O", "O", "O", "Si", "Si", "Si", "O", "O", "O", "O", "O", "O", "Si", "Si", "Si", "O", "O", "O", "O", "O", "O", "Si", "Si", "Si", "O", "O", "O", "O", "O", "O", "Si", "Si", "Si", "O", "O", "O", "Cd", "Cd", "Cd", "Cd", "Cd", "Cd", "Cd", "Cd", "Cd", "Cd", "Cd", "Cd", "Cd", "Cd", "Cd", "Cd", "Cd", "Cd", "Cd", "Cd", "Cd", "Cd", "Cd", "Cd", "Cd", "Cd", "Cd", "Cd", "Cd", "Cd", "Cd", "Cd", "Cd", "Cd", "Cd", "Cd", "Cd", "Cd", "Cd", "Cd"], "positions_angstrom": [[1.147, 1.602, 5.5], [1.147, 6.499, 5.5], [1.147, 11.396, 5.5], [1.541, 2.886, 6.191], [1.541, 7.783, 6.191], [1.541, 12.68, 6.191], [3.012, 3.51, 6.319], [3.012, 8.407, 6.319], [3.012, 13.304, 6.319], [0.602, 3.776, 7.143], [0.602, 8.673, 7.143], [0.602, 13.57, 7.143], [3.949, 3.969, 7.555], [3.949, 8.866, 7.555], [3.949, 13.763, 7.555], [3.718, 0.605, 7.981], [3.718, 5.502, 7.981], [3.718, 10.399, 7.981], [3.603, 3.058, 8.854], [3.603, 7.955, 8.854], [3.603, 12.852, 8.854], [3.369, 1.516, 9.265], [3.369, 6.412, 9.265], [3.369, 11.31, 9.265], [1.819, 1.313, 9.672], [1.819, 6.21, 9.672], [1.819, 11.106, 9.672], [4.269, 1.137, 10.552], [4.269, 6.034, 10.552], [4.269, 10.931, 10.552], [0.919, 0.921, 10.955], [0.919, 5.818, 10.955], [0.919, 10.715, 10.955], [1.147, 4.272, 11.356], [1.147, 9.169, 11.356], [1.147, 14.066, 11.356], [1.293, 1.834, 12.234], [1.322, 6.72, 12.23], [1.28, 11.622, 12.237], [1.498, 3.379, 12.665], [1.566, 8.267, 12.624], [1.483, 13.166, 12.666], [3.028, 3.621, 13.112], [3.125, 8.524, 12.944], [3.017, 13.39, 13.101], [0.576, 3.752, 13.932], [0.668, 8.638, 13.912], [0.56, 13.531, 13.936], [3.944, 3.964, 14.403], [4.007, 8.906, 14.248], [3.921, 13.73, 14.399], [3.696, 0.575, 14.833], [3.738, 5.496, 14.859], [3.806, 10.451, 14.656], [3.599, 3.032, 15.67], [3.527, 8.019, 15.493], [3.556, 12.801, 15.668], [3.343, 1.499, 16.112], [3.352, 6.516, 16.046], [3.39, 11.233, 16.02], [1.788, 1.338, 16.523], [1.824, 6.293, 16.491], [1.864, 10.888, 16.414], [4.249, 1.126, 17.398], [4.3, 6.394, 17.352], [4.313, 10.788, 17.273], [0.906, 0.789, 17.786], [0.888, 7.01, 17.612], [0.926, 10.241, 17.583], [1.371, 6.663, 19.097], [0.909, 8.618, 17.388], [1.17, 13.973, 18.195], [3.882, 15.324, 21.092], [6.39, 13.757, 20.308], [3.872, 18.207, 20.933], [6.353, 16.816, 19.983], [3.885, 21.153, 21.423], [6.326, 19.633, 20.492], [3.926, 24.189, 21.205], [6.379, 22.784, 20.772], [3.928, 27.042, 21.023], [6.458, 25.565, 19.987], [3.831, 16.743, 24.004], [6.275, 15.345, 23.057], [3.837, 19.71, 24.202], [6.285, 18.222, 23.79], [3.822, 22.691, 24.246], [6.288, 21.167, 23.433], [3.803, 25.664, 24.12], [6.265, 24.164, 23.574], [3.795, 13.868, 24.158], [6.254, 27.092, 23.219], [3.077, 15.351, 26.866], [5.525, 13.882, 26.866], [3.077, 18.289, 26.866], [5.525, 16.82, 26.866], [3.077, 21.227, 26.866], [5.525, 19.758, 26.866], [3.077, 24.165, 26.866], [5.525, 22.696, 26.866], [3.077, 27.103, 26.866], [5.525, 25.634, 26.866], [3.893, 16.82, 29.651], [6.341, 15.351, 29.651], [3.893, 19.758, 29.651], [6.341, 18.289, 29.651], [3.893, 22.696, 29.651], [6.341, 21.227, 29.651], [3.893, 25.634, 29.651], [6.341, 24.165, 29.651], [3.893, 13.882, 29.651], [6.341, 27.103, 29.651]]}, "notes_on_the_results": {"warnings": ["The film wasn't laid on the reconstruction whose surface energy is given, but on a costlier one. On the lower one its height, its structure and any barrier could differ a good deal.", "In every placing that PET-MAD tried, some atom left its layer, so this interface is not abrupt."], "why_null": "Values of work_of_adhesion_J_per_m2, work_to_part_J_per_m2, work_to_part_before_sides_relax_J_per_m2, work_to_part_by_PET_MAD_J_per_m2, given_back_as_sides_relax_J_per_m2 and contact_angle_degrees that aren't known to be sound are left out."}, "run_times": ["search of a film's placings with PET-MAD (112 atoms): 184 s on 16 vCPUs (AMD EPYC).", "r²SCAN+rVV10 relaxation of a slab, 5 runs (40 to 112 atoms): 37 to 548 s each on 16 vCPUs (AMD EPYC, Intel Xeon).", "r²SCAN+rVV10 levels of a slab (112 atoms): 277 s on 16 vCPUs (Intel Xeon)."]}